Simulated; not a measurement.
{"material": "amorphous Si₅₆N₄₄ at 2.440 g/cm³", "family": "covalent amorphous films", "design": {"base": "Si", "second": "N", "second_percent": 44, "third": null, "third_percent": 0, "fourth": null, "fourth_percent": 0, "packing": 87}, "nominal_atomic_percent": {"N": 44.0, "Si": 56.0}, "method": "One cell of this glass, which learned potentials quenched from the melt and DFT then relaxed. One cell's values scatter about the glass's. Springs hindered gas molecules from forming while it was hot, and where there is Si they also hinder any O from bonding to C or H. The density is an input. So fast a quench leaves far more dangling bonds than a real film has, and the composition may really crystallise or unmix. VASP then calculated the cells in r²SCAN+rVV10 at one k-point, without spin. A cell counts as relaxed if no force is over 0.15 eV/Å. A learned potential proposes how the ions follow a strain or a field, and directions in which it slides are pinned. That can leave one cell's modulus a fifth too high. The moduli are Voigt's averages, an upper bound. Neighbours are counted within 0.4 Å of the sum of their covalent radii but not across four-membered rings, and their means are over the atoms other than hydrogen. The mean bond length averages each kind of bond's median, and leaves out bonds to hydrogen. The formation energy is from the elements' crystals and molecules, whose runs had their own cutoff and k-meshes, with no correction. The electrons' responses are plain r²SCAN's. The spectrum is of independent electrons on a finer mesh, with the empty bands raised by HSE06's shift. The index is at 633 nm, from ε∞ in a finite field, with that spectrum's dispersion. A defect's absorption can pull a cell's index below √ε∞.", "check_against_measurements": {"summary": "Against measurements on deposited films, at their measured densities, this method's mean error, and its root-mean-square error in a change, were: Young's modulus 15% high and 31% (9 cases, and 4 with no value); index 31% high and 76% (10 cases, and 7 with no value); dielectric constant κ 4% low and 23% (13 cases, and 1 with no value). Over amorphous materials of all sorts, they were 1% high and 2% for 50 bond lengths, and 1% high and 13% for 53 coordination numbers. The index did no better than predicting no change. No formation energy or thermal conductivity was compared.", "properties": {"Young's modulus": {"bar": "missed, with an error in a change of 31%, against a bar of 22% and 143% for predicting no change", "least_change_taken_as_resolved": "37%"}, "dielectric constant κ": {"bar": "missed, with an error in a change of 23%, against a bar of 15% and 40% for predicting no change", "least_change_taken_as_resolved": "27%"}, "mean bond length": {"bar": "missed, with an error in a change of 2.7% among films, against a bar of 2% and 22% for predicting no change", "least_change_taken_as_resolved": "4%"}, "mean coordination number": {"bar": "missed, with an error in a change of 13% (15% among films), against a bar of 10% and 69% for predicting no change", "least_change_taken_as_resolved": "17%"}}, "failed": {"refractive index": "an error in a change of 76%, against a bar of 3.5% and 18% for predicting no change"}}, "atoms_in_the_cell": {"N": 44, "Si": 56}, "density_g_per_cm3": 2.44, "youngs_modulus_gpa": 153.888, "mean_coordination": 3.48, "mean_bond_length_angstrom": 1.912, "formation_energy_ev_per_atom": -0.681, "pressure_gpa": -4.636, "static_dielectric_constant": 10.328, "refractive_index": 2.64, "bulk_modulus_gpa": 86.17, "shear_modulus_gpa": 63.994, "electronic_dielectric_constant": 6.702, "hse06_gap_between_levels_at_gamma_ev": 0.852, "failures": [], "structure_from_the_learned_potential": {"cubic_cell_side_angstrom": 11.421, "positions_angstrom": {"N": [[5.077, 8.254, 8.306], [6.603, 6.037, 9.538], [6.368, 8.174, 2.667], [7.306, 7.34, 7.29], [6.893, 1.288, 7.997], [5.319, 5.164, 7.351], [8.018, 5.885, 3.444], [7.536, 3.763, 10.827], [8.034, 8.336, 4.949], [8.307, 11.059, 9.745], [6.492, 10.153, 6.746], [2.609, 1.772, 5.947], [7.594, 8.724, 9.748], [4.93, 3.732, 9.725], [4.203, 1.531, 8.331], [6.489, 0.998, 2.832], [7.97, 4.81, 6.165], [3.779, 6.225, 9.388], [9.758, 8.022, 2.827], [9.327, 6.762, 0.802], [0.478, 10.233, 7.645], [3.832, 4.271, 5.09], [3.624, 10.592, 7.137], [2.33, 8.474, 8.481], [2.791, 3.879, 7.732], [10.444, 5.045, 2.769], [5.317, 1.128, 5.598], [3.016, 5.229, 0.465], [9.164, 9.394, 7.365], [2.593, 8.051, 11.291], [5.952, 6.337, 5.004], [3.167, 6.573, 6.655], [10.642, 9.597, 4.964], [8.113, 0.798, 5.305], [3.994, 2.209, 3.29], [6.342, 3.626, 4.142], [1.888, 8.917, 5.68], [4.705, 5.771, 2.779], [5.506, 10.676, 9.374], [5.978, 1.429, 10.852], [5.117, 3.456, 1.057], [5.067, 6.607, 0.465], [6.542, 10.466, 0.68], [8.283, 10.3, 3.12]], "Si": [[1.554, 10.481, 2.436], [4.532, 5.059, 1.239], [7.944, 4.372, 4.405], [9.157, 3.324, 0.079], [0.753, 5.113, 2.579], [5.594, 1.988, 4.005], [5.845, 0.619, 1.122], [3.499, 2.925, 9.069], [7.362, 9.444, 1.863], [2.447, 7.348, 5.337], [8.867, 4.294, 7.527], [0.866, 3.725, 4.48], [4.949, 7.401, 2.007], [5.177, 5.25, 9.057], [8.493, 0.961, 8.627], [0.8, 9.222, 4.286], [10.73, 2.847, 7.479], [6.65, 7.61, 8.847], [1.564, 7.229, 3.203], [3.739, 4.908, 6.677], [1.388, 8.152, 9.957], [7.709, 8.85, 6.545], [9.389, 6.344, 2.5], [1.439, 4.557, 0.295], [10.199, 2.167, 9.687], [10.495, 10.243, 6.59], [10.069, 3.521, 3.598], [9.399, 8.52, 1.144], [3.896, 0.903, 6.703], [0.453, 5.824, 9.951], [6.746, 0.484, 6.383], [0.037, 10.045, 9.41], [4.019, 2.06, 1.511], [7.066, 7.236, 3.998], [2.777, 8.54, 1.58], [2.18, 2.307, 11.117], [5.124, 9.906, 7.854], [3.596, 7.396, 8.173], [9.663, 1.71, 2.074], [9.248, 9.126, 4.017], [2.941, 2.789, 4.521], [6.641, 5.94, 6.525], [0.358, 0.669, 10.66], [1.578, 3.048, 6.72], [11.031, 11.143, 1.268], [2.088, 9.676, 7.254], [5.615, 0.956, 9.18], [9.551, 0.932, 6.479], [5.949, 3.135, 10.992], [8.008, 5.047, 9.736], [3.558, 6.631, 11.04], [5.174, 4.966, 4.203], [6.891, 10.239, 10.336], [9.837, 5.648, 11.004], [9.054, 9.624, 9.099], [8.067, 0.55, 3.49]]}}, "structure_relaxed_by_dft": {"cubic_cell_side_angstrom": 11.421, "positions_angstrom": {"N": [[5.065, 8.248, 8.319], [6.58, 6.033, 9.544], [6.367, 8.158, 2.673], [7.295, 7.331, 7.301], [6.903, 1.278, 8.005], [5.313, 5.149, 7.352], [8.016, 5.882, 3.457], [7.525, 3.774, 10.849], [8.031, 8.332, 4.957], [8.31, 11.031, 9.735], [6.5, 10.148, 6.759], [2.609, 1.784, 5.953], [7.589, 8.706, 9.743], [4.935, 3.715, 9.723], [4.211, 1.521, 8.329], [6.489, 0.987, 2.834], [7.982, 4.809, 6.171], [3.765, 6.208, 9.385], [9.753, 8.022, 2.831], [9.32, 6.78, 0.806], [0.472, 10.23, 7.642], [3.84, 4.254, 5.089], [3.628, 10.587, 7.144], [2.318, 8.464, 8.477], [2.787, 3.863, 7.735], [10.432, 5.063, 2.76], [5.326, 1.121, 5.607], [3.001, 5.219, 0.455], [9.169, 9.363, 7.374], [2.58, 8.051, 11.286], [5.948, 6.33, 5.012], [3.155, 6.563, 6.652], [10.644, 9.583, 4.962], [8.124, 0.802, 5.307], [4.016, 2.203, 3.297], [6.353, 3.627, 4.147], [1.874, 8.904, 5.682], [4.707, 5.766, 2.778], [5.514, 10.673, 9.378], [5.981, 1.425, 10.857], [5.099, 3.44, 1.058], [5.044, 6.601, 0.468], [6.545, 10.456, 0.68], [8.284, 10.289, 3.118]], "Si": [[1.705, 10.683, 2.506], [4.516, 5.051, 1.234], [7.952, 4.367, 4.408], [9.168, 3.36, 0.081], [0.735, 5.152, 2.541], [5.609, 1.979, 4.013], [5.838, 0.6, 1.123], [3.502, 2.908, 9.074], [7.378, 9.412, 1.851], [2.419, 7.331, 5.331], [8.947, 4.384, 7.53], [0.906, 3.741, 4.432], [4.941, 7.403, 2.007], [5.16, 5.235, 9.058], [8.498, 0.94, 8.644], [0.812, 9.26, 4.249], [10.718, 2.805, 7.474], [6.63, 7.6, 8.853], [1.543, 7.28, 3.155], [3.735, 4.899, 6.673], [1.372, 8.147, 9.965], [7.706, 8.838, 6.554], [9.371, 6.354, 2.496], [1.42, 4.56, 0.263], [10.177, 2.161, 9.711], [10.489, 10.229, 6.584], [10.094, 3.532, 3.573], [9.423, 8.537, 1.128], [3.895, 0.9, 6.699], [0.407, 5.859, 9.888], [6.759, 0.479, 6.389], [0.033, 10.035, 9.404], [4.001, 2.035, 1.518], [7.059, 7.231, 4.008], [2.795, 8.609, 1.572], [2.149, 2.302, 11.093], [5.123, 9.898, 7.863], [3.586, 7.386, 8.176], [9.679, 1.71, 2.095], [9.247, 9.119, 4.02], [2.948, 2.779, 4.507], [6.634, 5.93, 6.533], [0.345, 0.656, 10.653], [1.575, 3.061, 6.712], [11.109, 11.206, 1.321], [2.084, 9.668, 7.25], [5.623, 0.955, 9.191], [9.548, 0.914, 6.476], [5.947, 3.13, 11.003], [7.993, 5.069, 9.764], [3.537, 6.626, 11.035], [5.175, 4.96, 4.202], [6.895, 10.227, 10.34], [9.825, 5.683, 11.009], [9.056, 9.589, 9.115], [8.072, 0.54, 3.478]]}}, "run_times": ["melt and quenches on learned NEPs in LAMMPS, and an anneal on PET-MAD-S 1.6, 6 runs (100 atoms): 4,408 to 4,628 s each on 4 vCPUs (AMD EPYC).", "r²SCAN+rVV10 relaxation in VASP, 6 runs (100 atoms): 258 to 697 s each on 16 vCPUs (AMD EPYC, Intel Xeon).", "r²SCAN response to a field in VASP, 4 runs (100 atoms): 2,142 to 2,507 s each on 16 vCPUs (AMD EPYC).", "r²SCAN response to a field in VASP (again, by damped steps, as the Born charges had missed their sum rule), 4 runs (100 atoms): 2,549 to 8,492 s each on 16 vCPUs (AMD EPYC).", "r²SCAN+rVV10 force constants in VASP, 4 runs (100 atoms): 505 to 871 s each on 16 vCPUs (AMD EPYC).", "r²SCAN+rVV10 elastic constants in VASP, 6 runs (100 atoms): 764 to 1,198 s each on 16 vCPUs (AMD EPYC, Intel Xeon).", "HSE06 levels in VASP, 4 runs (100 atoms): 105 to 160 s each on 16 vCPUs (AMD EPYC).", "r²SCAN optical spectrum in VASP, 4 runs (100 atoms): 436 to 715 s each on 16 vCPUs (AMD EPYC, Intel Xeon)."]}